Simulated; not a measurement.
{"material": "RhB", "space_group": "P6_3/mmc (194)", "method": "Plane-wave PAW DFT in our DFT code, on a perfect, fully ordered crystal, which may really be disordered, or stable only at another pressure or temperature. The main method, r²SCAN, relaxed it at 0 K within its space group, and searched its primitive cell for a lower electronic or magnetic state. Its Fermi surface is in r²SCAN, PBEsol, LAK (the meta-GGA of Lebeda, Aschebrock and Kümmel), HSE06 and r²SCAN with spin–orbit coupling, all from that structure and any moments, with no further search. Spin–orbit coupling is left out unless it's named. The interpolated bands were cut into sheets at a row of energies, for a thermal mean at 295 K, and Chambers's formula was summed over the electrons' semiclassical orbits on them, without magnetic breakdown. Except in any section on phonons, the scattering isn't calculated. Every state is assumed to have either the same mean free path λ or the same relaxation time, whose size then cancels from the weak-field Hall coefficient.", "definitions": "The Hall tensor R is that of E = (R B) × J, and is negative for electrons. Its mean is a third of its trace. The Hall density is 1/|eR|, from that mean, and counts the carriers only for a single round pocket. ρλ is the resistivity times an equal path, and its mean is that of the mean conductivity. The Hall mobility is the size of the mean R over the mean resistivity, so in an anisotropic metal it mixes directions. It's left out where the anisotropy is extreme, or puts it above the mobility for every choice of axes. The ballistic conductance is per area of the named plane. x lies along a, y in the plane of a and b, and z at right angles to both.", "tests": "Our tests, as shares of a Hall tensor's largest component (or of 0.5e-10 m³/C, if that is more), for assumed scattering: in the main method, finer meshes and sheets moved about 4,000 metals' tensors at 0 K by a median 0.3%, about one in 100 by over 10%, and the worst by 56%. Our own sum over the triangles stands in for the orbits where the usual sheets failed, where ρλ differs over tenfold between directions, or where the tensors at 0 and 295 K lie very far apart. In PBEsol, VASP with BoltzTraP2 repeated 131 cells of up to 8 atoms within a median 2.5% for equal paths and 5% for equal times, though a tenth were over about 20% off, and the worst 73%. The finer settings moved the mean transverse magnetoresistance at 100 T nm by a median 0.3% of itself and up to 20%, where it's over 0.001%. HSE06's k-mesh is twice as coarse as the others', and neither it nor the phonons' meshes were tested.", "lab_check": "Our Hall coefficients missed their lab check, which was fixed beforehand for equal paths. In 15 nonmagnetic compounds at room temperature, two of them silicides and none an aluminide, the main method's differed from the measured ones by a median 59%, with one sign wrong, and 5 of 14 elements' signs were wrong too. For equal times the compounds' differed by 57%, with no sign wrong. With the phonons' own scattering they differed by 39%, with no sign wrong, in the 14 that gave a value. Most of the measurements are of films or were read off figures, and three doubtful ones were left out. Other studies of three of our worst misses, which we looked for only afterwards, differ from those used by up to tenfold and lie nearer to ours, so these figures may overstate our errors up to twofold.", "series": ["The B–Rh system: Hall coefficients", "Crystals in P6_3/mmc with 2 Rh and 2 X in the primitive cell: Hall coefficients"], "doubts": ["Some of these results are doubtful; see the notes after them."], "with_the_phonons'_scattering": {"method": "The linearised Boltzmann equation was solved at 295 K, at each functional's own 0 K lattice and without spin–orbit coupling, with harmonic phonons and their couplings from density-functional perturbation theory. It leaves out thermal expansion, anharmonicity, defects and all other scattering. The mean free path is ρλ over the resistivity, averaged over three axes.", "by_method": {"r²SCAN": {"Hall_coefficient_1e-10_m3_C": {"field along a": 4.4, "field along c": -0.076, "mean": 2.91}, "resistivity_uohm_cm": {"along a": 8.57, "along c": 5.64, "mean": 7.31}, "mean_free_path_nm": 25.4, "Hall_mobility_cm2_V_s": 40.0, "cell_lengths_A": [3.362, 3.362, 4.127]}, "PBEsol": {"Hall_coefficient_1e-10_m3_C": {"field along a": 3.5, "field along c": 0.476, "mean": 2.49}, "resistivity_uohm_cm": {"along a": 8.62, "along c": 5.55, "mean": 7.28}, "mean_free_path_nm": 24.7, "Hall_mobility_cm2_V_s": 34.0, "cell_lengths_A": [3.356, 3.356, 4.085]}, "RPBE": {"Hall_coefficient_1e-10_m3_C": {"field along a": 4.36, "field along c": -0.342, "mean": 2.79}, "resistivity_uohm_cm": {"along a": 9.54, "along c": 6.38, "mean": 8.18}, "mean_free_path_nm": 22.9, "Hall_mobility_cm2_V_s": 34.0, "cell_lengths_A": [3.393, 3.393, 4.173]}}, "the_resistivity's_lab_check": "This method missed its lab check. At room temperature the main method differed from the measured phonon-limited resistivities of 10 compounds by a factor of 1.6 on average (7 too low). Studies of one compound can differ by 70%. It differed from 16 less certain values, most of which include defects' resistance, by a factor of 1.9 on average (15 too low)."}, "Hall_coefficient_at_295_K_for_assumed_scattering_1e-10_m3_C": {"r²SCAN": {"equal_mean_free_paths": {"field along a": 1.44, "field along c": 0.573, "mean": 1.15}, "equal_relaxation_times": {"field along a": 3.11, "field along c": 0.654, "mean": 2.29}}, "PBEsol": {"equal_mean_free_paths": {"field along a": 1.32, "field along c": 0.605, "mean": 1.08}, "equal_relaxation_times": {"field along a": 2.72, "field along c": 0.692, "mean": 2.05}}, "LAK": {"equal_mean_free_paths": {"field along a": 1.46, "field along c": 0.508, "mean": 1.14}, "equal_relaxation_times": {"field along a": 3.62, "field along c": 0.63, "mean": 2.62}}, "HSE06": {"equal_mean_free_paths": {"field along a": 1.52, "field along c": 0.622, "mean": 1.22}, "equal_relaxation_times": {"field along a": 3.89, "field along c": 0.663, "mean": 2.81}}, "r²SCAN with spin–orbit coupling": {"equal_mean_free_paths": {"field along a": 1.44, "field along c": 0.566, "mean": 1.15}, "equal_relaxation_times": {"field along a": 3.08, "field along c": 0.635, "mean": 2.27}}}, "its_mean_for_equal_paths": {"sign": "All 5 methods with a value have it positive, though they share that assumption.", "range_across_methods_1e-10_m3_C": 0.14, "as_percent_of_their_mean_size": 12.0}, "from_that_mean": {"r²SCAN": {"sign": "as of holes", "Hall_density_1e22_per_cm3": 5.43, "Hall_density_per_atom": 0.548, "Hall_mobility_for_each_nm_of_path_cm2_V_s": 0.629}, "PBEsol": {"sign": "as of holes", "Hall_density_1e22_per_cm3": 5.76, "Hall_density_per_atom": 0.581, "Hall_mobility_for_each_nm_of_path_cm2_V_s": 0.604}, "LAK": {"sign": "as of holes", "Hall_density_1e22_per_cm3": 5.46, "Hall_density_per_atom": 0.552, "Hall_mobility_for_each_nm_of_path_cm2_V_s": 0.612}, "HSE06": {"sign": "as of holes", "Hall_density_1e22_per_cm3": 5.11, "Hall_density_per_atom": 0.516, "Hall_mobility_for_each_nm_of_path_cm2_V_s": 0.623}, "r²SCAN with spin–orbit coupling": {"sign": "as of holes", "Hall_density_1e22_per_cm3": 5.44, "Hall_density_per_atom": 0.549, "Hall_mobility_for_each_nm_of_path_cm2_V_s": 0.626}}, "by_band_in_r²SCAN_for_equal_paths": {"about": "The bands near the Fermi level, upwards in energy, but for those with next to no part. Two that a screw axis sticks together on a face of the zone count as one.", "bands": [{"percent_of_the_conductivity": 55.1, "part_of_the_mean_Hall_coefficient_1e-10_m3_C": 3.82}, {"percent_of_the_conductivity": 44.9, "part_of_the_mean_Hall_coefficient_1e-10_m3_C": -2.67}]}, "magnetoresistance": {"about": "The rise of the resistivity in a field, in % and to no finer than 0.001, for equal paths. It depends only on the field times the path. A mean is over fields and currents along x, y and z. These values have no lab check.", "transverse_mean": {"r²SCAN": {"100 T nm": 0.42, "1000 T nm": 28.0}, "PBEsol": {"100 T nm": 0.42, "1000 T nm": 27.0}, "LAK": {"100 T nm": 0.44, "1000 T nm": 29.0}, "HSE06": {"100 T nm": 0.44, "1000 T nm": 30.0}, "r²SCAN with spin–orbit coupling": {"100 T nm": 0.42, "1000 T nm": 28.0}}, "longitudinal_mean": {"r²SCAN": {"100 T nm": 0.18, "1000 T nm": 11.0}, "PBEsol": {"100 T nm": 0.18, "1000 T nm": 11.0}, "LAK": {"100 T nm": 0.19, "1000 T nm": 12.0}, "HSE06": {"100 T nm": 0.19, "1000 T nm": 12.0}, "r²SCAN with spin–orbit coupling": {"100 T nm": 0.18, "1000 T nm": 12.0}}, "in_r²SCAN_at_100_T_nm": {"field along x": {"current along x": 0.27, "current along y": 0.76, "current along z": 0.46}, "field along y": {"current along x": 0.76, "current along y": 0.27, "current along z": 0.46}, "field along z": {"current along x": 0.049, "current along y": 0.049, "current along z": 0.005}}}, "Fermi_surface": {"r²SCAN": {"rho_lambda_1e-16_ohm_m2": {"along a": 22.7, "along c": 13.2, "mean": 18.3}, "mean_speed_1e5_m_s": 8.68, "ballistic_conductance_1e15_S_m2": {"(0001)": 0.488, "(10-10)": 0.348, "(11-20)": 0.355, "(10-11)": 0.418}}, "PBEsol": {"rho_lambda_1e-16_ohm_m2": {"along a": 22.3, "along c": 12.9, "mean": 18.0}, "mean_speed_1e5_m_s": 8.27, "ballistic_conductance_1e15_S_m2": {"(0001)": 0.495, "(10-10)": 0.354, "(11-20)": 0.361, "(10-11)": 0.427}}, "LAK": {"rho_lambda_1e-16_ohm_m2": {"along a": 23.2, "along c": 13.4, "mean": 18.7}, "mean_speed_1e5_m_s": 8.67, "ballistic_conductance_1e15_S_m2": {"(0001)": 0.479, "(10-10)": 0.341, "(11-20)": 0.348, "(10-11)": 0.409}}, "HSE06": {"rho_lambda_1e-16_ohm_m2": {"along a": 25.2, "along c": 13.6, "mean": 19.6}, "mean_speed_1e5_m_s": 9.86, "ballistic_conductance_1e15_S_m2": {"(0001)": 0.469, "(10-10)": 0.317, "(11-20)": 0.324, "(10-11)": 0.39}}, "r²SCAN with spin–orbit coupling": {"rho_lambda_1e-16_ohm_m2": {"along a": 22.7, "along c": 13.3, "mean": 18.4}, "mean_speed_1e5_m_s": 8.64, "ballistic_conductance_1e15_S_m2": {"(0001)": 0.483, "(10-10)": 0.348, "(11-20)": 0.355, "(10-11)": 0.417}}}, "at_0_K": {"Hall_coefficient_1e-10_m3_C": {"r²SCAN": {"equal_mean_free_paths": {"field along a": 1.46, "field along c": 0.6, "mean": 1.18}, "equal_relaxation_times": {"field along a": 3.11, "field along c": 0.656, "mean": 2.29}}}, "largest_change_of_a_component_with_finer_meshes_and_sheets_in_r²SCAN": {"equal_mean_free_paths": {"1e-10_m3_C": 0.007, "percent_of_the_largest_component": 0.4}, "equal_relaxation_times": {"1e-10_m3_C": 0.002, "percent_of_the_largest_component": 0.1}}}, "copper_calculated_likewise": {"Hall_coefficient_at_295_K_1e-10_m3_C": {"with_the_phonons'_scattering": {"r²SCAN": -0.399, "PBEsol": -0.389, "RPBE": -0.477}, "equal_mean_free_paths": {"r²SCAN": -0.357, "PBEsol": -0.358, "LAK": -0.35, "HSE06": -0.375}, "equal_relaxation_times": {"r²SCAN": -0.452, "PBEsol": -0.453, "LAK": -0.444, "HSE06": -0.472}}, "transverse_magnetoresistance_at_100_T_nm_percent": {"r²SCAN": 0.027, "PBEsol": 0.027, "LAK": 0.027, "HSE06": 0.028}}, "structure_in_r²SCAN": {"conventional_cell": {"lengths_A": [3.3615, 3.3615, 4.1271], "angles_deg": [90.0, 90.0, 120.0]}, "primitive_vectors_A": [[3.3615, 0.0, 0.0], [-1.6808, 2.9112, 0.0], [0.0, 0.0, 4.1271]], "fractional_sites": [["Rh", 0.3333, 0.6667, 0.25], ["Rh", 0.6667, 0.3333, 0.75], ["B", 0.0, 0.0, 0.0], ["B", 0.0, 0.0, 0.5]]}, "notes_on_the_results": {"doubts": ["For a field along at least one axis, the Hall coefficient's sign depends on the scattering.", "In r²SCAN its bands' parts of the mean Hall coefficient for equal paths nearly cancel, so unequal scattering could change even its sign."]}, "run_times": ["r²SCAN relaxation of the crystal, with a search for lower electronic states, in our DFT code (4 atoms): 23 s on 32 vCPUs (AMD EPYC).", "r²SCAN Fermi sheets at 295 K, with their orbits in a magnetic field, in our DFT code (4 atoms): 25 s on 16 vCPUs (AMD EPYC).", "r²SCAN Fermi sheets at 0 K, with their orbits in a magnetic field, in our DFT code, 2 runs (4 atoms): 12 to 21 s each on 16 vCPUs (AMD EPYC 9755, Intel Xeon).", "PBEsol Fermi sheets at 295 K, with their orbits in a magnetic field, in our DFT code (4 atoms): 10 s on 16 vCPUs (AMD EPYC 9R45).", "LAK Fermi sheets at 295 K, with their orbits in a magnetic field, in our DFT code (4 atoms): 12 s on 16 vCPUs (AMD EPYC 9R45).", "HSE06 Fermi sheets at 295 K, with their orbits in a magnetic field, in our DFT code (4 atoms): 30 s on 16 vCPUs (Intel Xeon).", "r²SCAN with spin–orbit coupling Fermi sheets at 295 K, with their orbits in a magnetic field, in our DFT code (4 atoms): 51 s on 16 vCPUs (Intel Xeon).", "r²SCAN phonons and their Hall coefficient, in our DFT code (4 atoms): 426 s on 32 vCPUs (Intel Xeon).", "PBEsol relaxation of the crystal, with a search for lower electronic states, in our DFT code (4 atoms): 17 s on 32 vCPUs (AMD EPYC).", "PBEsol phonons and their Hall coefficient, in our DFT code (4 atoms): 287 s on 32 vCPUs (AMD EPYC).", "RPBE relaxation of the crystal, with a search for lower electronic states, in our DFT code (4 atoms): 23 s on 32 vCPUs (AMD EPYC).", "RPBE phonons and their Hall coefficient, in our DFT code (4 atoms): 322 s on 32 vCPUs (AMD EPYC)."]}